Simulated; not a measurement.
{"material": "amorphous Zn₀.₈Y₀.₂O₁.₁ on GaN", "family": "amorphous insulators on GaN and silicon carbide", "design": {"channel": "GaN", "host": "Zn", "guest": "Y", "share": 0.2, "nitrogen": 0}, "what": "one periodic stack of partly crystallised Zn₀.₈Y₀.₂O₁.₁ and GaN(0001), with two interfaces", "formula": "Ga120Y12Zn48H18N120O75", "method": "Quenched from the melt with the learned potential PET-MAD, and partly relaxed in r²SCAN with the channel's inner planes held. The barriers use this stack's line-up, HSE06 edges for the channel, and dielectric-dependent PBE0 edges for the vibrating glass. The channel is two mirrored halves, whose backs are capped with hydrogen and face each other across a gap.", "check_against_measurements": {"summary": "Barriers for holes were compared with 18 photoemission values from three groups, mostly of simple oxides on GaN. A change of insulator within one group's values was 0.63 eV off, against 1.03 eV for predicting no change, but among the metal oxides alone it was hardly better than predicting no change. Barriers for electrons failed the same check (1.6 eV off, no better than no change), and oxynitrides, the interface's own dipole and the other properties are unchecked.", "properties": {"barrier for holes": {"bar": "missed, with an error in a change of 0.63 eV, where 0.5 was allowed and predicting no change gives 1.03", "least_change_taken_as_resolved": "0.65 eV"}}, "failed": {"barrier for electrons": "an error in a change of 1.63 eV, against a bar of 0.50 and 1.60 for predicting no change"}}, "known_limit": "Against 12 measured cases on GaN and SiC, ten of this method's conduction edges were within about 0.8 eV, as often high as low. MgO's was about 3 eV too low, and that of an oxide of Al and Ti 1.5 eV too high. So a change in the barrier for electrons between insulators was no better than predicting none.", "caveats": ["By our own rule, a cell is partly crystallised if its cations' strongest Bragg peak is over half a perfect crystal's. Glassy ones have 0.15 to 0.4 of it, and some lie between.", "The hybrid's gaps of these glasses can miss those of real films by about 2 eV either way. Silica's is 9.9 eV against a measured 8.9 (Afanas'ev and Stesmans, 2000), and MgO's barriers on GaN are 2.3 eV for holes and 0.1 for electrons, against a measured 1.2 and 2.8 (Supardan and colleagues, 2019)."], "against_photoemission": "This very pair wasn't compared. In the check's ZnO on GaN, the barrier for holes is 0.71 eV below one group's measured value. This design may miss by another amount.", "quench_ps": 14.1, "partly_crystallised": true, "strongest_bragg_peak_of_the_cations": 0.581, "barriers_ev": {"electrons": -0.046, "holes": 0.53}, "r2scan_gap_at_one_k_point_ev": 1.976, "largest_force_left_ev_angstrom": 0.119, "structure_from_learned_potential": {"lattice_angstrom": [[9.567, 5.524, 0.0], [-9.567, 5.524, 0.0], [0.0, 0.0, 47.357]], "sites_fractional": [["Ga", 0.0008, 0.4974, 0.5928], ["Ga", 0.1728, 0.832, 0.5917], ["Ga", 0.0011, 0.999, 0.5928], ["Ga", 0.1682, 0.3331, 0.5916], ["Ga", 0.3379, 0.6663, 0.5915], ["Ga", 0.3347, 0.1626, 0.5911], ["Ga", 0.5034, 0.4977, 0.5905], ["Ga", 0.6706, 0.8348, 0.5939], ["Ga", 0.5027, 0.9988, 0.5953], ["Ga", 0.6682, 0.3321, 0.5908], ["Ga", 0.8393, 0.6671, 0.5938], ["Ga", 0.8363, 0.164, 0.5914], ["N", 0.1682, 0.6628, 0.579], ["N", 0.3389, 0.9983, 0.5788], ["N", 0.1677, 0.1653, 0.5789], ["N", 0.3359, 0.4985, 0.5784], ["N", 0.5042, 0.835, 0.5795], ["N", 0.5004, 0.3299, 0.5779], ["N", 0.6721, 0.6677, 0.5798], ["N", 0.8357, 0.9976, 0.5787], ["N", 0.6677, 0.1632, 0.5794], ["N", 0.8365, 0.501, 0.579], ["N", 0.0041, 0.8332, 0.5796], ["N", 0.0017, 0.3326, 0.5786], ["Ga", 0.1666, 0.6659, 0.5377], ["Ga", 0.3348, 0.9997, 0.5377], ["Ga", 0.1665, 0.1663, 0.5376], ["Ga", 0.3335, 0.4999, 0.5373], ["Ga", 0.5011, 0.8345, 0.5382], ["Ga", 0.4999, 0.3328, 0.537], ["Ga", 0.6681, 0.6677, 0.5381], ["Ga", 0.8335, 0.9993, 0.5377], ["Ga", 0.6661, 0.1653, 0.5379], ["Ga", 0.8341, 0.5008, 0.5378], ["Ga", 0.0003, 0.8332, 0.5381], ["Ga", 0.0001, 0.3335, 0.5375], ["N", 0.0, 0.5, 0.5241], ["N", 0.1667, 0.8333, 0.5241], ["N", 0.0, 0.0, 0.5241], ["N", 0.1667, 0.3333, 0.5241], ["N", 0.3333, 0.6667, 0.5241], ["N", 0.3333, 0.1667, 0.5241], ["N", 0.5, 0.5, 0.5241], ["N", 0.6667, 0.8333, 0.5241], ["N", 0.5, 0.0, 0.5241], ["N", 0.6667, 0.3333, 0.5241], ["N", 0.8333, 0.6667, 0.5241], ["N", 0.8333, 0.1667, 0.5241], ["Ga", 0.0, 0.5, 0.4828], ["Ga", 0.1667, 0.8333, 0.4828], ["Ga", 0.0, 0.0, 0.4828], ["Ga", 0.1667, 0.3333, 0.4828], ["Ga", 0.3333, 0.6667, 0.4828], ["Ga", 0.3333, 0.1667, 0.4828], ["Ga", 0.5, 0.5, 0.4828], ["Ga", 0.6667, 0.8333, 0.4828], ["Ga", 0.5, 0.0, 0.4828], ["Ga", 0.6667, 0.3333, 0.4828], ["Ga", 0.8333, 0.6667, 0.4828], ["Ga", 0.8333, 0.1667, 0.4828], ["N", 0.1667, 0.6667, 0.4693], ["N", 0.3333, 1.0, 0.4693], ["N", 0.1667, 0.1667, 0.4693], ["N", 0.3333, 0.5, 0.4693], ["N", 0.5, 0.8333, 0.4693], ["N", 0.5, 0.3333, 0.4693], ["N", 0.6667, 0.6667, 0.4693], ["N", 0.8333, 1.0, 0.4693], ["N", 0.6667, 0.1667, 0.4693], ["N", 0.8333, 0.5, 0.4693], ["N", 0.0, 0.8333, 0.4693], ["N", 1.0, 0.3333, 0.4693], ["Ga", 0.1667, 0.6667, 0.4279], ["Ga", 0.3333, 1.0, 0.4279], ["Ga", 0.1667, 0.1667, 0.4279], ["Ga", 0.3333, 0.5, 0.4279], ["Ga", 0.5, 0.8333, 0.4279], ["Ga", 0.5, 0.3333, 0.4279], ["Ga", 0.6667, 0.6667, 0.4279], ["Ga", 0.8333, 1.0, 0.4279], ["Ga", 0.6667, 0.1667, 0.4279], ["Ga", 0.8333, 0.5, 0.4279], ["Ga", 0.0, 0.8333, 0.4279], ["Ga", 1.0, 0.3333, 0.4279], ["N", 0.0, 0.5, 0.4144], ["N", 0.1667, 0.8333, 0.4144], ["N", 0.0, 0.0, 0.4144], ["N", 0.1667, 0.3333, 0.4144], ["N", 0.3333, 0.6667, 0.4144], ["N", 0.3333, 0.1667, 0.4144], ["N", 0.5, 0.5, 0.4144], ["N", 0.6667, 0.8333, 0.4144], ["N", 0.5, 0.0, 0.4144], ["N", 0.6667, 0.3333, 0.4144], ["N", 0.8333, 0.6667, 0.4144], ["N", 0.8333, 0.1667, 0.4144], ["Ga", 0.0, 0.5, 0.3731], ["Ga", 0.1667, 0.8333, 0.3731], ["Ga", 0.0, 0.0, 0.3731], ["Ga", 0.1667, 0.3333, 0.3731], ["Ga", 0.3333, 0.6667, 0.3731], ["Ga", 0.3333, 0.1667, 0.3731], ["Ga", 0.5, 0.5, 0.3731], ["Ga", 0.6667, 0.8333, 0.3731], ["Ga", 0.5, 0.0, 0.3731], ["Ga", 0.6667, 0.3333, 0.3731], ["Ga", 0.8333, 0.6667, 0.3731], ["Ga", 0.8333, 0.1667, 0.3731], ["N", 0.1667, 0.6667, 0.3596], ["N", 0.3333, 1.0, 0.3596], ["N", 0.1667, 0.1667, 0.3596], ["N", 0.3333, 0.5, 0.3596], ["N", 0.5, 0.8333, 0.3596], ["N", 0.5, 0.3333, 0.3596], ["N", 0.6667, 0.6667, 0.3596], ["N", 0.8333, 1.0, 0.3596], ["N", 0.6667, 0.1667, 0.3596], ["N", 0.8333, 0.5, 0.3596], ["N", 0.0, 0.8333, 0.3596], ["N", 1.0, 0.3333, 0.3596], ["H", 0.3333, 1.0, 0.338], ["H", 0.1667, 0.1667, 0.338], ["H", 0.3333, 0.5, 0.338], ["H", 0.5, 0.8333, 0.338], ["H", 0.6667, 0.6667, 0.338], ["H", 0.6667, 0.1667, 0.338], ["H", 0.8333, 0.5, 0.338], ["H", 0.0, 0.8333, 0.338], ["H", 1.0, 0.3333, 0.338], ["Ga", 0.9999, 0.503, 0.9978], ["Ga", 0.1653, 0.8351, 0.0011], ["Ga", 0.9954, 0.9992, 0.0015], ["Ga", 0.1622, 0.3307, 0.9976], ["Ga", 0.3328, 0.6678, 0.0007], ["Ga", 0.3323, 0.1691, 0.0011], ["Ga", 0.4988, 0.5012, 0.0072], ["Ga", 0.6631, 0.8372, 0.9983], ["Ga", 0.4991, 0.0045, 0.999], ["Ga", 0.6668, 0.3364, 0.0011], ["Ga", 0.8324, 0.6679, 0.9989], ["Ga", 0.8302, 0.1675, 0.9976], ["N", 0.1641, 0.6664, 0.0134], ["N", 0.3333, 0.0017, 0.0138], ["N", 0.1641, 0.1683, 0.0136], ["N", 0.329, 0.4972, 0.0133], ["N", 0.4986, 0.8367, 0.0132], ["N", 0.4994, 0.3351, 0.0148], ["N", 0.6657, 0.6705, 0.0129], ["N", 0.8292, 0.0022, 0.0132], ["N", 0.6659, 0.1675, 0.0132], ["N", 0.8352, 0.5037, 0.0132], ["N", 0.9977, 0.8331, 0.0142], ["N", 0.9972, 0.3348, 0.0118], ["Ga", 0.1654, 0.6661, 0.0546], ["Ga", 0.3338, 0.9998, 0.0549], ["Ga", 0.1662, 0.1673, 0.0547], ["Ga", 0.3305, 0.4991, 0.0554], ["Ga", 0.5004, 0.8344, 0.0544], ["Ga", 0.5001, 0.332, 0.0561], ["Ga", 0.669, 0.6695, 0.0551], ["Ga", 0.8327, 0.001, 0.0544], ["Ga", 0.667, 0.166, 0.0544], ["Ga", 0.8347, 0.501, 0.0544], ["Ga", 1.0, 0.8334, 0.055], ["Ga", 0.9991, 0.3334, 0.0537], ["N", 0.0, 0.5, 0.0684], ["N", 0.1667, 0.8333, 0.0684], ["N", 0.0, 0.0, 0.0684], ["N", 0.1667, 0.3333, 0.0684], ["N", 0.3333, 0.6667, 0.0684], ["N", 0.3333, 0.1667, 0.0684], ["N", 0.5, 0.5, 0.0684], ["N", 0.6667, 0.8333, 0.0684], ["N", 0.5, 0.0, 0.0684], ["N", 0.6667, 0.3333, 0.0684], ["N", 0.8333, 0.6667, 0.0684], ["N", 0.8333, 0.1667, 0.0684], ["Ga", 0.0, 0.5, 0.1097], ["Ga", 0.1667, 0.8333, 0.1097], ["Ga", 0.0, 0.0, 0.1097], ["Ga", 0.1667, 0.3333, 0.1097], ["Ga", 0.3333, 0.6667, 0.1097], ["Ga", 0.3333, 0.1667, 0.1097], ["Ga", 0.5, 0.5, 0.1097], ["Ga", 0.6667, 0.8333, 0.1097], ["Ga", 0.5, 0.0, 0.1097], ["Ga", 0.6667, 0.3333, 0.1097], ["Ga", 0.8333, 0.6667, 0.1097], ["Ga", 0.8333, 0.1667, 0.1097], ["N", 0.1667, 0.6667, 0.1232], ["N", 0.3333, 1.0, 0.1232], ["N", 0.1667, 0.1667, 0.1232], ["N", 0.3333, 0.5, 0.1232], ["N", 0.5, 0.8333, 0.1232], ["N", 0.5, 0.3333, 0.1232], ["N", 0.6667, 0.6667, 0.1232], ["N", 0.8333, 1.0, 0.1232], ["N", 0.6667, 0.1667, 0.1232], ["N", 0.8333, 0.5, 0.1232], ["N", 0.0, 0.8333, 0.1232], ["N", 1.0, 0.3333, 0.1232], ["Ga", 0.1667, 0.6667, 0.1645], ["Ga", 0.3333, 1.0, 0.1645], ["Ga", 0.1667, 0.1667, 0.1645], ["Ga", 0.3333, 0.5, 0.1645], ["Ga", 0.5, 0.8333, 0.1645], ["Ga", 0.5, 0.3333, 0.1645], ["Ga", 0.6667, 0.6667, 0.1645], ["Ga", 0.8333, 1.0, 0.1645], ["Ga", 0.6667, 0.1667, 0.1645], ["Ga", 0.8333, 0.5, 0.1645], ["Ga", 0.0, 0.8333, 0.1645], ["Ga", 1.0, 0.3333, 0.1645], ["N", 0.0, 0.5, 0.178], ["N", 0.1667, 0.8333, 0.178], ["N", 0.0, 0.0, 0.178], ["N", 0.1667, 0.3333, 0.178], ["N", 0.3333, 0.6667, 0.178], ["N", 0.3333, 0.1667, 0.178], ["N", 0.5, 0.5, 0.178], ["N", 0.6667, 0.8333, 0.178], ["N", 0.5, 0.0, 0.178], ["N", 0.6667, 0.3333, 0.178], ["N", 0.8333, 0.6667, 0.178], ["N", 0.8333, 0.1667, 0.178], ["Ga", 0.0, 0.5, 0.2194], ["Ga", 0.1667, 0.8333, 0.2194], ["Ga", 0.0, 0.0, 0.2194], ["Ga", 0.1667, 0.3333, 0.2194], ["Ga", 0.3333, 0.6667, 0.2194], ["Ga", 0.3333, 0.1667, 0.2194], ["Ga", 0.5, 0.5, 0.2194], ["Ga", 0.6667, 0.8333, 0.2194], ["Ga", 0.5, 0.0, 0.2194], ["Ga", 0.6667, 0.3333, 0.2194], ["Ga", 0.8333, 0.6667, 0.2194], ["Ga", 0.8333, 0.1667, 0.2194], ["N", 0.1667, 0.6667, 0.2329], ["N", 0.3333, 1.0, 0.2329], ["N", 0.1667, 0.1667, 0.2329], ["N", 0.3333, 0.5, 0.2329], ["N", 0.5, 0.8333, 0.2329], ["N", 0.5, 0.3333, 0.2329], ["N", 0.6667, 0.6667, 0.2329], ["N", 0.8333, 1.0, 0.2329], ["N", 0.6667, 0.1667, 0.2329], ["N", 0.8333, 0.5, 0.2329], ["N", 0.0, 0.8333, 0.2329], ["N", 1.0, 0.3333, 0.2329], ["H", 0.3333, 1.0, 0.2544], ["H", 0.1667, 0.1667, 0.2544], ["H", 0.3333, 0.5, 0.2544], ["H", 0.5, 0.8333, 0.2544], ["H", 0.6667, 0.6667, 0.2544], ["H", 0.6667, 0.1667, 0.2544], ["H", 0.8333, 0.5, 0.2544], ["H", 0.0, 0.8333, 0.2544], ["H", 1.0, 0.3333, 0.2544], ["O", 0.2855, 0.1984, 0.8022], ["O", 0.1478, 0.3312, 0.9588], ["O", 0.9158, 0.4388, 0.7364], ["O", 0.9688, 0.1718, 0.8251], ["O", 0.0576, 0.7146, 0.7526], ["O", 0.0013, 0.0002, 0.6324], ["O", 0.0508, 0.1865, 0.7563], ["Y", 0.5295, 0.4799, 0.7089], ["Zn", 0.8197, 0.8266, 0.9436], ["O", 0.0366, 0.9536, 0.8001], ["Zn", 0.0002, 0.7723, 0.7879], ["O", 0.1407, 0.8271, 0.8557], ["Y", 0.5014, 0.2119, 0.9326], ["O", 0.7812, 0.2686, 0.852], ["O", 0.3148, 0.5006, 0.6819], ["O", 0.8456, 0.1628, 0.6305], ["Y", 0.6473, 0.3635, 0.8657], ["Zn", 0.0662, 0.5357, 0.7643], ["Zn", 0.401, 0.4457, 0.8723], ["Zn", 0.1923, 0.3681, 0.7499], ["Zn", 0.2963, 0.159, 0.8874], ["Y", 0.7126, 0.2967, 0.7176], ["Zn", 0.1701, 0.0121, 0.949], ["Zn", 0.7405, 0.7416, 0.7538], ["O", 0.8588, 0.7539, 0.7203], ["Zn", 0.6257, 0.9837, 0.7679], ["Zn", 0.2066, 0.8527, 0.8951], ["Zn", 0.0629, 0.8649, 0.7185], ["O", 0.7883, 0.67, 0.7906], ["O", 0.3657, 0.2672, 0.6813], ["O", 0.6699, 0.3357, 0.6294], ["Zn", 0.9805, 0.6539, 0.8714], ["O", 0.5307, 0.4673, 0.8412], ["O", 0.1881, 0.8353, 0.6305], ["Zn", 0.8805, 0.5939, 0.7306], ["Zn", 0.1678, 0.9903, 0.6473], ["Y", 0.0122, 0.3578, 0.8502], ["Zn", 0.4239, 0.6858, 0.7598], ["Y", 0.1973, 0.5146, 0.9318], ["O", 0.6284, 0.6513, 0.6765], ["O", 0.6744, 0.8392, 0.6329], ["O", 0.8341, 0.6771, 0.9603], ["Zn", 0.3365, 0.1644, 0.721], ["Y", 0.5132, 0.191, 0.6618], ["O", 0.3714, 0.0308, 0.9025], ["Zn", 0.4989, 0.9718, 0.7165], ["Zn", 0.7854, 0.1999, 0.8909], ["O", 0.7089, 0.8222, 0.8421], ["Y", 0.2503, 0.0011, 0.828], ["O", 0.1055, 0.5743, 0.8633], ["O", 0.9979, 0.5106, 0.9569], ["O", 0.5046, 0.4882, 0.6297], ["O", 0.6399, 0.0014, 0.897], ["Zn", 0.709, 0.4746, 0.7803], ["Zn", 0.1541, 0.2065, 0.8302], ["Y", 0.8431, 0.8296, 0.6653], ["O", 0.3406, 0.5329, 0.8982], ["O", 0.719, 0.1961, 0.6763], ["O", 0.6684, 0.847, 0.9595], ["O", 0.8039, 0.5749, 0.8557], ["Zn", 0.8321, 0.3245, 0.6472], ["O", 0.6605, 0.3379, 0.9633], ["O", 0.8546, 0.9312, 0.9072], ["Zn", 0.593, 0.7819, 0.7016], ["Zn", 0.6513, 0.9922, 0.9407], ["O", 0.4976, 0.0087, 0.9587], ["Zn", 0.8202, 0.3498, 0.944], ["O", 0.1117, 0.516, 0.8036], ["O", 0.3314, 0.3315, 0.7331], ["Zn", 0.3408, 0.8155, 0.6532], ["Zn", 0.338, 0.8324, 0.9467], ["O", 0.1514, 0.0781, 0.8589], ["Zn", 0.6848, 0.015, 0.6547], ["O", 0.3484, 0.6639, 0.6306], ["O", 0.2367, 0.555, 0.7435], ["Zn", 0.3344, 0.3304, 0.6452], ["Zn", 0.1478, 0.0961, 0.7712], ["Y", 0.8773, 0.0844, 0.7251], ["O", 0.7783, 0.9301, 0.762], ["O", 0.9965, 0.4886, 0.6325], ["O", 0.852, 0.667, 0.6341], ["O", 0.1483, 0.0948, 0.9151], ["O", 0.204, 0.8264, 0.7997], ["O", 0.4653, 0.3272, 0.8943], ["Zn", 0.1804, 0.6952, 0.8293], ["Zn", 0.0199, 0.942, 0.8887], ["O", 0.8221, 0.1692, 0.9571], ["Zn", 0.2193, 0.311, 0.6964], ["O", 0.7111, 0.3083, 0.9083], ["O", 0.5034, 0.9981, 0.6356], ["O", 0.1694, 0.335, 0.6314], ["O", 0.3387, 0.1728, 0.9629], ["Zn", 0.5048, 0.6553, 0.6474], ["O", 0.7594, 0.948, 0.6882], ["O", 0.3297, 0.1538, 0.6304], ["Zn", 0.4793, 0.9922, 0.874], ["O", 0.99, 0.9934, 0.9628], ["O", 0.2506, 0.725, 0.9132], ["O", 0.4552, 0.6642, 0.7986], ["O", 0.1657, 0.6547, 0.6749], ["O", 0.987, 0.2884, 0.8977], ["O", 0.5563, 0.6684, 0.735], ["Zn", 0.2581, 0.8615, 0.7605], ["O", 0.4321, 0.8694, 0.7529], ["O", 0.6346, 0.322, 0.804], ["O", 0.4424, 0.8181, 0.6905], ["O", 0.3302, 0.6639, 0.9627], ["O", 0.6569, 0.4082, 0.6839], ["O", 0.6687, 0.4574, 0.741], ["O", 0.0066, 0.7686, 0.9063], ["O", 0.6944, 0.1038, 0.7352], ["Y", 0.8494, 0.975, 0.8071], ["Zn", 0.6781, 0.5062, 0.6488], ["Zn", 0.7075, 0.644, 0.8329], ["Zn", 0.9956, 0.6831, 0.9429], ["Y", 0.9997, 0.1548, 0.9316], ["Zn", 0.1808, 0.5089, 0.6511], ["O", 0.2402, 0.3986, 0.8441], ["O", 0.2073, 0.0023, 0.7427], ["Zn", 0.7192, 0.897, 0.8791], ["Zn", 0.5323, 0.8178, 0.8249], ["Zn", 0.2713, 0.629, 0.7044], ["Zn", 0.0054, 0.1685, 0.6496], ["Zn", 0.3062, 0.6621, 0.8784], ["Zn", 0.4666, 0.324, 0.8135], ["O", 0.0321, 0.1799, 0.6896], ["O", 0.4782, 0.1285, 0.7081], ["O", 0.169, 0.8418, 0.9615], ["O", 0.6489, 0.0058, 0.8075], ["Zn", 0.0324, 0.6799, 0.6526], ["O", 0.0588, 0.8681, 0.6778], ["Zn", 0.6454, 0.1664, 0.8218], ["O", 0.4015, 0.8134, 0.8519], ["O", 0.4754, 0.1256, 0.8453], ["Zn", 0.2888, 0.5238, 0.8137]]}, "structure_after_r2scan": {"lattice_angstrom": [[9.567, 5.524, 0.0], [-9.567, 5.524, 0.0], [0.0, 0.0, 47.357]], "sites_fractional": [["Ga", 0.9998, 0.497, 0.593], ["Ga", 0.1719, 0.8319, 0.5918], ["Ga", 0.9999, 0.9988, 0.5931], ["Ga", 0.1671, 0.3328, 0.5917], ["Ga", 0.3371, 0.6661, 0.5917], ["Ga", 0.3339, 0.1622, 0.5913], ["Ga", 0.5023, 0.4973, 0.5907], ["Ga", 0.6698, 0.8345, 0.594], ["Ga", 0.5018, 0.9986, 0.5954], ["Ga", 0.6672, 0.3318, 0.591], ["Ga", 0.8383, 0.6668, 0.5941], ["Ga", 0.8352, 0.1635, 0.5916], ["N", 0.1674, 0.6626, 0.5791], ["N", 0.3381, 0.9981, 0.5788], ["N", 0.1669, 0.1651, 0.5791], ["N", 0.335, 0.4984, 0.5785], ["N", 0.5034, 0.8348, 0.5796], ["N", 0.4995, 0.3297, 0.578], ["N", 0.6714, 0.6673, 0.5799], ["N", 0.8349, 0.9974, 0.5787], ["N", 0.6669, 0.1631, 0.5794], ["N", 0.8357, 0.5008, 0.5791], ["N", 0.0032, 0.833, 0.5798], ["N", 0.0009, 0.3324, 0.5787], ["Ga", 0.1665, 0.6658, 0.5378], ["Ga", 0.3348, 0.9997, 0.5378], ["Ga", 0.1664, 0.1663, 0.5378], ["Ga", 0.3333, 0.4998, 0.5374], ["Ga", 0.501, 0.8346, 0.5383], ["Ga", 0.4998, 0.3327, 0.5372], ["Ga", 0.6682, 0.6677, 0.5382], ["Ga", 0.8334, 0.9993, 0.5378], ["Ga", 0.6659, 0.1652, 0.538], ["Ga", 0.8341, 0.5009, 0.5379], ["Ga", 0.0001, 0.8332, 0.5382], ["Ga", 0.0001, 0.3335, 0.5376], ["N", 0.0, 0.5, 0.5241], ["N", 0.1667, 0.8333, 0.5241], ["N", 0.0, 0.0, 0.5241], ["N", 0.1667, 0.3333, 0.5241], ["N", 0.3333, 0.6667, 0.5241], ["N", 0.3333, 0.1667, 0.5241], ["N", 0.5, 0.5, 0.5241], ["N", 0.6667, 0.8333, 0.5241], ["N", 0.5, 0.0, 0.5241], ["N", 0.6667, 0.3333, 0.5241], ["N", 0.8333, 0.6667, 0.5241], ["N", 0.8333, 0.1667, 0.5241], ["Ga", 0.0, 0.5, 0.4828], ["Ga", 0.1667, 0.8333, 0.4828], ["Ga", 0.0, 0.0, 0.4828], ["Ga", 0.1667, 0.3333, 0.4828], ["Ga", 0.3333, 0.6667, 0.4828], ["Ga", 0.3333, 0.1667, 0.4828], ["Ga", 0.5, 0.5, 0.4828], ["Ga", 0.6667, 0.8333, 0.4828], ["Ga", 0.5, 0.0, 0.4828], ["Ga", 0.6667, 0.3333, 0.4828], ["Ga", 0.8333, 0.6667, 0.4828], ["Ga", 0.8333, 0.1667, 0.4828], ["N", 0.1667, 0.6667, 0.4693], ["N", 0.3333, 1.0, 0.4693], ["N", 0.1667, 0.1667, 0.4693], ["N", 0.3333, 0.5, 0.4693], ["N", 0.5, 0.8333, 0.4693], ["N", 0.5, 0.3333, 0.4693], ["N", 0.6667, 0.6667, 0.4693], ["N", 0.8333, 1.0, 0.4693], ["N", 0.6667, 0.1667, 0.4693], ["N", 0.8333, 0.5, 0.4693], ["N", 0.0, 0.8333, 0.4693], ["N", 1.0, 0.3333, 0.4693], ["Ga", 0.1667, 0.6667, 0.4279], ["Ga", 0.3333, 1.0, 0.4279], ["Ga", 0.1667, 0.1667, 0.4279], ["Ga", 0.3333, 0.5, 0.4279], ["Ga", 0.5, 0.8333, 0.4279], ["Ga", 0.5, 0.3333, 0.4279], ["Ga", 0.6667, 0.6667, 0.4279], ["Ga", 0.8333, 1.0, 0.4279], ["Ga", 0.6667, 0.1667, 0.4279], ["Ga", 0.8333, 0.5, 0.4279], ["Ga", 0.0, 0.8333, 0.4279], ["Ga", 1.0, 0.3333, 0.4279], ["N", 0.0, 0.5, 0.4144], ["N", 0.1667, 0.8333, 0.4144], ["N", 0.0, 0.0, 0.4144], ["N", 0.1667, 0.3333, 0.4144], ["N", 0.3333, 0.6667, 0.4144], ["N", 0.3333, 0.1667, 0.4144], ["N", 0.5, 0.5, 0.4144], ["N", 0.6667, 0.8333, 0.4144], ["N", 0.5, 0.0, 0.4144], ["N", 0.6667, 0.3333, 0.4144], ["N", 0.8333, 0.6667, 0.4144], ["N", 0.8333, 0.1667, 0.4144], ["Ga", 0.0, 0.5, 0.3731], ["Ga", 0.1667, 0.8333, 0.3731], ["Ga", 0.0, 0.0, 0.3731], ["Ga", 0.1667, 0.3333, 0.3731], ["Ga", 0.3333, 0.6667, 0.3731], ["Ga", 0.3333, 0.1667, 0.3731], ["Ga", 0.5, 0.5, 0.3731], ["Ga", 0.6667, 0.8333, 0.3731], ["Ga", 0.5, 0.0, 0.3731], ["Ga", 0.6667, 0.3333, 0.3731], ["Ga", 0.8333, 0.6667, 0.3731], ["Ga", 0.8333, 0.1667, 0.3731], ["N", 0.1667, 0.6667, 0.3596], ["N", 0.3333, 1.0, 0.3596], ["N", 0.1667, 0.1667, 0.3596], ["N", 0.3333, 0.5, 0.3596], ["N", 0.5, 0.8333, 0.3596], ["N", 0.5, 0.3333, 0.3596], ["N", 0.6667, 0.6667, 0.3596], ["N", 0.8333, 1.0, 0.3596], ["N", 0.6667, 0.1667, 0.3596], ["N", 0.8333, 0.5, 0.3596], ["N", 0.0, 0.8333, 0.3596], ["N", 1.0, 0.3333, 0.3596], ["H", 0.3333, 1.0, 0.338], ["H", 0.1667, 0.1667, 0.338], ["H", 0.3333, 0.5, 0.338], ["H", 0.5, 0.8333, 0.338], ["H", 0.6667, 0.6667, 0.338], ["H", 0.6667, 0.1667, 0.338], ["H", 0.8333, 0.5, 0.338], ["H", 0.0, 0.8333, 0.338], ["H", 1.0, 0.3333, 0.338], ["Ga", 0.9997, 0.5034, 0.9978], ["Ga", 0.1652, 0.8355, 0.0011], ["Ga", 0.9954, 0.9995, 0.0013], ["Ga", 0.1619, 0.3309, 0.9974], ["Ga", 0.3326, 0.6679, 0.0004], ["Ga", 0.3321, 0.1691, 0.0009], ["Ga", 0.4987, 0.5014, 0.0069], ["Ga", 0.6632, 0.8375, 0.9983], ["Ga", 0.4989, 0.0043, 0.9988], ["Ga", 0.6665, 0.3362, 0.001], ["Ga", 0.8325, 0.6681, 0.9989], ["Ga", 0.8301, 0.1676, 0.9977], ["N", 0.1641, 0.6669, 0.0134], ["N", 0.3334, 0.002, 0.0139], ["N", 0.1642, 0.1687, 0.0136], ["N", 0.329, 0.4975, 0.0133], ["N", 0.4985, 0.8367, 0.0132], ["N", 0.4992, 0.3353, 0.0148], ["N", 0.6658, 0.6707, 0.0129], ["N", 0.8293, 0.0026, 0.0133], ["N", 0.6657, 0.1674, 0.0132], ["N", 0.835, 0.5038, 0.0132], ["N", 0.9977, 0.8335, 0.0141], ["N", 0.9972, 0.3352, 0.0119], ["Ga", 0.1653, 0.6662, 0.0545], ["Ga", 0.3339, 0.9998, 0.0548], ["Ga", 0.1661, 0.1673, 0.0545], ["Ga", 0.3304, 0.4991, 0.0552], ["Ga", 0.5004, 0.8346, 0.0543], ["Ga", 0.5, 0.332, 0.0559], ["Ga", 0.6689, 0.6695, 0.055], ["Ga", 0.8327, 0.0011, 0.0543], ["Ga", 0.6669, 0.1659, 0.0543], ["Ga", 0.8347, 0.5011, 0.0543], ["Ga", 1.0, 0.8334, 0.0549], ["Ga", 0.999, 0.3334, 0.0536], ["N", 0.0, 0.5, 0.0684], ["N", 0.1667, 0.8333, 0.0684], ["N", 0.0, 0.0, 0.0684], ["N", 0.1667, 0.3333, 0.0684], ["N", 0.3333, 0.6667, 0.0684], ["N", 0.3333, 0.1667, 0.0684], ["N", 0.5, 0.5, 0.0684], ["N", 0.6667, 0.8333, 0.0684], ["N", 0.5, 0.0, 0.0684], ["N", 0.6667, 0.3333, 0.0684], ["N", 0.8333, 0.6667, 0.0684], ["N", 0.8333, 0.1667, 0.0684], ["Ga", 0.0, 0.5, 0.1097], ["Ga", 0.1667, 0.8333, 0.1097], ["Ga", 0.0, 0.0, 0.1097], ["Ga", 0.1667, 0.3333, 0.1097], ["Ga", 0.3333, 0.6667, 0.1097], ["Ga", 0.3333, 0.1667, 0.1097], ["Ga", 0.5, 0.5, 0.1097], ["Ga", 0.6667, 0.8333, 0.1097], ["Ga", 0.5, 0.0, 0.1097], ["Ga", 0.6667, 0.3333, 0.1097], ["Ga", 0.8333, 0.6667, 0.1097], ["Ga", 0.8333, 0.1667, 0.1097], ["N", 0.1667, 0.6667, 0.1232], ["N", 0.3333, 1.0, 0.1232], ["N", 0.1667, 0.1667, 0.1232], ["N", 0.3333, 0.5, 0.1232], ["N", 0.5, 0.8333, 0.1232], ["N", 0.5, 0.3333, 0.1232], ["N", 0.6667, 0.6667, 0.1232], ["N", 0.8333, 1.0, 0.1232], ["N", 0.6667, 0.1667, 0.1232], ["N", 0.8333, 0.5, 0.1232], ["N", 0.0, 0.8333, 0.1232], ["N", 1.0, 0.3333, 0.1232], ["Ga", 0.1667, 0.6667, 0.1645], ["Ga", 0.3333, 1.0, 0.1645], ["Ga", 0.1667, 0.1667, 0.1645], ["Ga", 0.3333, 0.5, 0.1645], ["Ga", 0.5, 0.8333, 0.1645], ["Ga", 0.5, 0.3333, 0.1645], ["Ga", 0.6667, 0.6667, 0.1645], ["Ga", 0.8333, 1.0, 0.1645], ["Ga", 0.6667, 0.1667, 0.1645], ["Ga", 0.8333, 0.5, 0.1645], ["Ga", 0.0, 0.8333, 0.1645], ["Ga", 1.0, 0.3333, 0.1645], ["N", 0.0, 0.5, 0.178], ["N", 0.1667, 0.8333, 0.178], ["N", 0.0, 0.0, 0.178], ["N", 0.1667, 0.3333, 0.178], ["N", 0.3333, 0.6667, 0.178], ["N", 0.3333, 0.1667, 0.178], ["N", 0.5, 0.5, 0.178], ["N", 0.6667, 0.8333, 0.178], ["N", 0.5, 0.0, 0.178], ["N", 0.6667, 0.3333, 0.178], ["N", 0.8333, 0.6667, 0.178], ["N", 0.8333, 0.1667, 0.178], ["Ga", 0.0, 0.5, 0.2194], ["Ga", 0.1667, 0.8333, 0.2194], ["Ga", 0.0, 0.0, 0.2194], ["Ga", 0.1667, 0.3333, 0.2194], ["Ga", 0.3333, 0.6667, 0.2194], ["Ga", 0.3333, 0.1667, 0.2194], ["Ga", 0.5, 0.5, 0.2194], ["Ga", 0.6667, 0.8333, 0.2194], ["Ga", 0.5, 0.0, 0.2194], ["Ga", 0.6667, 0.3333, 0.2194], ["Ga", 0.8333, 0.6667, 0.2194], ["Ga", 0.8333, 0.1667, 0.2194], ["N", 0.1667, 0.6667, 0.2329], ["N", 0.3333, 1.0, 0.2329], ["N", 0.1667, 0.1667, 0.2329], ["N", 0.3333, 0.5, 0.2329], ["N", 0.5, 0.8333, 0.2329], ["N", 0.5, 0.3333, 0.2329], ["N", 0.6667, 0.6667, 0.2329], ["N", 0.8333, 1.0, 0.2329], ["N", 0.6667, 0.1667, 0.2329], ["N", 0.8333, 0.5, 0.2329], ["N", 0.0, 0.8333, 0.2329], ["N", 1.0, 0.3333, 0.2329], ["H", 0.3333, 1.0, 0.2544], ["H", 0.1667, 0.1667, 0.2544], ["H", 0.3333, 0.5, 0.2544], ["H", 0.5, 0.8333, 0.2544], ["H", 0.6667, 0.6667, 0.2544], ["H", 0.6667, 0.1667, 0.2544], ["H", 0.8333, 0.5, 0.2544], ["H", 0.0, 0.8333, 0.2544], ["H", 1.0, 0.3333, 0.2544], ["O", 0.2825, 0.1979, 0.802], ["O", 0.1468, 0.3315, 0.9588], ["O", 0.911, 0.4393, 0.7364], ["O", 0.9645, 0.1702, 0.8262], ["O", 0.054, 0.7161, 0.7518], ["O", 0.9989, 0.0002, 0.6327], ["O", 0.0455, 0.1876, 0.7569], ["Y", 0.525, 0.4794, 0.7091], ["Zn", 0.8199, 0.8266, 0.9431], ["O", 0.0326, 0.9547, 0.8], ["Zn", 0.9955, 0.7754, 0.7866], ["O", 0.1396, 0.8261, 0.8553], ["Y", 0.501, 0.2154, 0.932], ["O", 0.7788, 0.2691, 0.8524], ["O", 0.3123, 0.5005, 0.6821], ["O", 0.8425, 0.1622, 0.6305], ["Y", 0.6449, 0.3652, 0.8651], ["Zn", 0.0604, 0.5356, 0.764], ["Zn", 0.3979, 0.4466, 0.8719], ["Zn", 0.1883, 0.3687, 0.75], ["Zn", 0.2954, 0.1597, 0.8869], ["Y", 0.7093, 0.2968, 0.7175], ["Zn", 0.17, 0.0127, 0.9486], ["Zn", 0.7364, 0.7415, 0.7534], ["O", 0.8549, 0.7544, 0.7199], ["Zn", 0.6214, 0.9826, 0.7679], ["Zn", 0.2059, 0.8542, 0.8947], ["Zn", 0.0601, 0.8629, 0.7185], ["O", 0.7845, 0.67, 0.7902], ["O", 0.3611, 0.2659, 0.6815], ["O", 0.6678, 0.3359, 0.6296], ["Zn", 0.9779, 0.6548, 0.8715], ["O", 0.5284, 0.4697, 0.8411], ["O", 0.1862, 0.8351, 0.6306], ["Zn", 0.8744, 0.5934, 0.7306], ["Zn", 0.1652, 0.9902, 0.6473], ["Y", 0.0089, 0.3566, 0.8506], ["Zn", 0.4196, 0.6854, 0.7597], ["Y", 0.1941, 0.513, 0.9312], ["O", 0.6262, 0.6511, 0.6767], ["O", 0.6728, 0.8388, 0.633], ["O", 0.8338, 0.6772, 0.9604], ["Zn", 0.3322, 0.1638, 0.7208], ["Y", 0.5107, 0.1907, 0.6619], ["O", 0.3701, 0.0318, 0.9029], ["Zn", 0.4972, 0.9721, 0.7163], ["Zn", 0.7849, 0.2033, 0.8912], ["O", 0.7092, 0.8242, 0.8421], ["Y", 0.2493, 0.0019, 0.8276], ["O", 0.1022, 0.5741, 0.8628], ["O", 0.9967, 0.5109, 0.9571], ["O", 0.5019, 0.4877, 0.6298], ["O", 0.6418, 0.0049, 0.8976], ["Zn", 0.7044, 0.473, 0.7804], ["Zn", 0.1508, 0.2054, 0.8299], ["Y", 0.8409, 0.829, 0.6657], ["O", 0.3366, 0.5325, 0.8979], ["O", 0.7166, 0.1963, 0.6764], ["O", 0.6692, 0.8473, 0.9596], ["O", 0.8017, 0.5768, 0.8557], ["Zn", 0.8295, 0.324, 0.6472], ["O", 0.6595, 0.337, 0.9633], ["O", 0.8529, 0.9322, 0.907], ["Zn", 0.5909, 0.7822, 0.7015], ["Zn", 0.6513, 0.9925, 0.9408], ["O", 0.4968, 0.0072, 0.9587], ["Zn", 0.8195, 0.3504, 0.9438], ["O", 0.1055, 0.5156, 0.8032], ["O", 0.3269, 0.331, 0.7333], ["Zn", 0.3386, 0.8154, 0.6533], ["Zn", 0.3365, 0.832, 0.9463], ["O", 0.1504, 0.077, 0.8587], ["Zn", 0.682, 0.0147, 0.6549], ["O", 0.346, 0.6635, 0.6308], ["O", 0.2318, 0.5551, 0.7434], ["Zn", 0.3315, 0.3298, 0.6453], ["Zn", 0.1441, 0.0971, 0.7711], ["Y", 0.8737, 0.0847, 0.7253], ["O", 0.7744, 0.9296, 0.762], ["O", 0.9951, 0.4885, 0.6326], ["O", 0.8501, 0.6672, 0.6344], ["O", 0.148, 0.0969, 0.9148], ["O", 0.199, 0.8263, 0.7992], ["O", 0.4641, 0.3283, 0.8941], ["Zn", 0.1611, 0.6881, 0.828], ["Zn", 0.0186, 0.9438, 0.8884], ["O", 0.822, 0.1692, 0.9575], ["Zn", 0.2151, 0.3106, 0.6966], ["O", 0.7102, 0.3117, 0.9083], ["O", 0.5014, 0.9983, 0.6356], ["O", 0.167, 0.3351, 0.6315], ["O", 0.3387, 0.1733, 0.9629], ["Zn", 0.5031, 0.6554, 0.6476], ["O", 0.7575, 0.9482, 0.6884], ["O", 0.3282, 0.1538, 0.6306], ["Zn", 0.4804, 0.9955, 0.8746], ["O", 0.9901, 0.9942, 0.9627], ["O", 0.2443, 0.7232, 0.9132], ["O", 0.4495, 0.6648, 0.7986], ["O", 0.1621, 0.6538, 0.6753], ["O", 0.9868, 0.2944, 0.8988], ["O", 0.5516, 0.6675, 0.7349], ["Zn", 0.2551, 0.8622, 0.7601], ["O", 0.4282, 0.8692, 0.7526], ["O", 0.6321, 0.3252, 0.8054], ["O", 0.4403, 0.8183, 0.6903], ["O", 0.3277, 0.6628, 0.9625], ["O", 0.6521, 0.407, 0.684], ["O", 0.6641, 0.4566, 0.7411], ["O", 0.0056, 0.771, 0.9062], ["O", 0.6912, 0.1048, 0.7355], ["Y", 0.846, 0.9763, 0.807], ["Zn", 0.676, 0.5064, 0.649], ["Zn", 0.7057, 0.6455, 0.8327], ["Zn", 0.9958, 0.6843, 0.9426], ["Y", 0.9984, 0.1551, 0.9313], ["Zn", 0.1781, 0.5087, 0.6514], ["O", 0.2361, 0.3975, 0.8437], ["O", 0.2036, 0.0028, 0.7427], ["Zn", 0.7163, 0.8978, 0.8789], ["Zn", 0.5302, 0.8178, 0.8251], ["Zn", 0.2697, 0.6293, 0.7045], ["Zn", 0.0027, 0.169, 0.6498], ["Zn", 0.3017, 0.6624, 0.8782], ["Zn", 0.4623, 0.3288, 0.8128], ["O", 0.0271, 0.1831, 0.6899], ["O", 0.4751, 0.1284, 0.7081], ["O", 0.1684, 0.8424, 0.9616], ["O", 0.6462, 0.0063, 0.8075], ["Zn", 0.0304, 0.6805, 0.6529], ["O", 0.0568, 0.8675, 0.678], ["Zn", 0.6419, 0.1658, 0.822], ["O", 0.4113, 0.8179, 0.8541], ["O", 0.4727, 0.1259, 0.8458], ["Zn", 0.2826, 0.5235, 0.8134]]}, "definitions": "The barrier for holes is the channel's valence edge less the insulator's, and that for electrons is the insulator's conduction edge less the channel's. By our own rule, the glass's valence edge passes over one filled level for every 20 anions, which in oxides usually puts it 0.2 to 0.7 eV under the highest, and with nitrogen can put it further. Its conduction edge passes over up to as many empty levels that are spread over fewer than ten atoms.", "run_times": ["r²SCAN and HSE06 on the channel's crystal (4 atoms): 11 s on 16 vCPUs (Intel Xeon).", "melt, quench and vibrations of the glass with PET-MAD, 6 runs (126 atoms): 2,283 to 2,630 s each on 4 vCPUs (AMD EPYC).", "r²SCAN relaxation of the glass in the DFT code, 6 runs (126 atoms): 142 to 496 s each on 16 vCPUs (Intel Xeon).", "levels of the glass in the DFT code, once with HSE06 and twice with dielectric-dependent PBE0, 6 runs (126 atoms): 652 to 1,145 s each on 16 vCPUs (Intel Xeon).", "melt and quench of the insulator on the channel with PET-MAD, 10 runs (303 atoms): 1,214 to 1,772 s each on 16 vCPUs (AMD EPYC).", "r²SCAN relaxation of the stack in the DFT code, 10 runs (393 atoms): 318 to 1,704 s each on 16 vCPUs (Intel Xeon)."]}